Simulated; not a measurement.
{"formula": "C4H14F6N8S2Si", "space_group": "P-1", "property": "orbital make-up of the electronic states", "method": {"name": "r²SCAN+rVV10, with Löwdin's projections of the states", "program": "our DFT code", "known_error": "In our tests on 61 crystals, our DFT code and VASP agreed within 0.05 eV on a centre and 1 point on a share nine times in ten, but another choice of orbitals often changes a share by 10 to 60% of itself, and typically moves a centre by 0.1 eV, or by 0.3 for an early metal's d and 0.7 for a metal's p."}, "notes": ["Our DFT code projects the states on free atoms' orbitals, made orthogonal by Löwdin's method, and our own script averages over energy, so counts and shares are approximate.", "A shell's centre is the mean energy of the middle 80% of its filled states, over all its element's atoms, and its marks are the means around their 10% and 90% points. Its count includes its share of the bonds, so a formally empty shell has one too.", "Energies are from the valence-band top, and states are counted down to −12 eV. A shell may have gaps between its marks, so its centre is a mean and needn't be a level. Weight in a distant band can pull a mark far out, and the centre too.", "The shares of the highest filled and the lowest empty state are means over any states that are degenerate with them. Those within 0.3 eV can differ, since a flatter band nearby can outweigh that state.", "The rest of the states lies in shells that aren't named, such as most elements' outer s, or in no orbital, as between the atoms.", "The remaining notes are on the crystal's structure and ground state.", "In a crystal of molecules, the gap in r²SCAN+rVV10 was typically 35 to 45% narrower than by G₀W₀ in our tests."], "caution": "Some of these results are doubtful; see the notes after them.", "values": {"filled_shells": {"Si 3p": {"electrons_per_atom": 0.6, "centre_eV": -6.54, "lower_mark_eV": -7.2, "upper_mark_eV": -5.6}, "C 2p": {"electrons_per_atom": 1.8, "centre_eV": -6.46, "lower_mark_eV": -9.7, "upper_mark_eV": -4.1}, "N 2p": {"electrons_per_atom": 3.8, "centre_eV": -5.81, "lower_mark_eV": -9.8, "upper_mark_eV": -1.4}, "H 1s": {"electrons_per_atom": 0.5, "centre_eV": -8.16, "lower_mark_eV": -10.2, "upper_mark_eV": -6.1}, "S 3p": {"electrons_per_atom": 4.4, "centre_eV": -1.17, "lower_mark_eV": -4.7, "upper_mark_eV": 0.0}, "F 2p": {"electrons_per_atom": 5.7, "centre_eV": -4.47, "lower_mark_eV": -7.1, "upper_mark_eV": -2.9}}, "shares_within_0.3_eV_of_the_valence_band_top_percent": {"S 3p": 83, "N 2p": 12, "C 2p": 1, "H 1s": 1, "the rest": 2}, "shares_within_0.3_eV_of_the_conduction_band_bottom_percent": {"C 2p": 49, "N 2p": 28, "S 3p": 14, "H 1s": 1, "the rest": 7}, "shares_of_the_highest_filled_state_percent": {"S 3p": 89, "N 2p": 6, "H 1s": 1, "C 2p": 1, "the rest": 3}, "shares_of_the_lowest_empty_state_percent": {"C 2p": 49, "N 2p": 27, "S 3p": 15, "H 1s": 1, "the rest": 8}}, "structure": {"cell": {"a": 6.341, "b": 7.251, "c": 7.852, "alpha": 84.44, "beta": 83.69, "gamma": 67.62}, "sites": [["Si", "1a", 0, 0, 0], ["C", "2i", 0.3347, 0.3794, 0.8156], ["C", "2i", 0.4868, 0.77, 0.4613], ["N", "2i", 0.1662, 0.5323, 0.7524], ["N", "2i", 0.2907, 0.9094, 0.5184], ["N", "2i", 0.3632, 0.3566, 0.9816], ["N", "2i", 0.4876, 0.2361, 0.7149], ["H", "2i", 0.0687, 0.6448, 0.8277], ["H", "2i", 0.1513, 0.5422, 0.6233], ["H", "2i", 0.1873, 1.01, 0.4353], ["H", "2i", 0.2657, 0.9342, 0.6455], ["H", "2i", 0.2689, 0.4709, 0.0557], ["H", "2i", 0.3806, 0.8676, 0.2223], ["H", "2i", 0.4981, 0.2443, 0.0321], ["S", "2i", 0.321, 0.3758, 0.4036], ["F", "2i", 0.0919, 0.7569, 0.068], ["F", "2i", 0.1058, 0.0517, 0.1732], ["F", "2i", 0.2547, 0.9588, 0.8848]], "relaxed_in": "r²SCAN+rVV10", "starting_structure": "a measured one from the Crystallography Open Database"}, "ground_state": {"method": "r²SCAN+rVV10", "program": "our DFT code", "energy_above_hull_meV_per_atom": 40, "magnetic_order": "none"}, "notes_on_the_results": {"notes": ["What a shell has below the lowest energy that is counted, as in the 2s bands of N, O and F, is left out, so its count can be short. That limit may run through a band here, so the marks and centres of H 1s may depend on it."]}, "run_times": {"this_property": ["Our DFT code, r²SCAN+rVV10 single point with density of states (35 atoms, 80 k-points, 630-point k-mesh for the density of states): 1.8 min on 16 vCPUs (Intel Xeon)."]}}